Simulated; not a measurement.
{"formula": "La2PdCu5", "space_group": "Cmcm", "property": "orbital make-up of the electronic states", "method": {"name": "r²SCAN, with Löwdin's projections of the states", "program": "our DFT code", "known_error": "In our tests on 61 crystals, our DFT code and VASP agreed within 0.05 eV on a centre and 1 point on a share nine times in ten, but another choice of orbitals often changes a share by 10 to 60% of itself, and typically moves a centre by 0.1 eV, or by 0.3 for an early metal's d and 0.7 for a metal's p."}, "notes": ["Our DFT code projects the states on free atoms' orbitals, made orthogonal by Löwdin's method, and our own script averages over energy, so counts and shares are approximate.", "A shell's centre is the mean energy of the middle 80% of its filled states, over all its element's atoms, and its marks are the means around their 10% and 90% points. Its count includes its share of the bonds, so a formally empty shell has one too.", "Energies are from the Fermi level, and states are counted down to −12 eV, or −17 for La 5d. A shell may have gaps between its marks, so its centre is a mean and needn't be a level. Weight in a distant band can pull a mark far out, and the centre too.", "Densities of states are of both spins, and are converged to about 5%, except beside narrow peaks and in dips. Those at the Fermi level are averaged over about 0.1 eV, so beside a steep edge they take in its tail.", "The rest of the states lies in shells that aren't named, such as most elements' outer s, or in no orbital, as between the atoms. Most metals' empty p shells aren't projected on, so their neighbours' counts and shares take in part of that weight.", "The d shell of La is wide enough to take in part of the neighbours' states, so its weight in the filled states and at the Fermi level can be too high.", "The f shell of La is empty in the free atom, so its count is mixed in from other states, and its weight in the filled states and at the Fermi level depends much on the projection."], "values": {"filled_shells": {"La 5d": {"electrons_per_atom": 2.3, "centre_eV": -2.58, "lower_mark_eV": -4.9, "upper_mark_eV": -0.3}, "La 4f": {"electrons_per_atom": 0.2, "centre_eV": -2.15, "lower_mark_eV": -4.0, "upper_mark_eV": -0.2}, "Pd 4d": {"electrons_per_atom": 9.3, "centre_eV": -3.18, "lower_mark_eV": -4.0, "upper_mark_eV": -2.0}, "Cu 3d": {"electrons_per_atom": 9.7, "centre_eV": -3.07, "lower_mark_eV": -4.1, "upper_mark_eV": -2.0}}, "states_at_the_fermi_level_per_eV_per_atom": 0.52, "mean_states_per_eV_per_atom_in_ranges_from_the_fermi_level": {"−1.5 to 0 eV": 0.42, "−0.3 to 0 eV": 0.46, "0 to 0.3 eV": 0.56, "0 to 1.5 eV": 0.69}, "shares_at_the_fermi_level_percent": {"La 5d": 45, "Cu 3d": 10, "La 4f": 5, "Pd 4d": 3, "the rest": 36}, "states_at_the_fermi_level_per_eV_per_atom_of_its_element": {"La 5d": 0.93, "La 4f": 0.11, "Pd 4d": 0.14, "Cu 3d": 0.081}}, "structure": {"cell": {"a": 4.18, "b": 15.717, "c": 8.986}, "sites": [["La", "4a", 0, 0, 0], ["La", "4c", 0, 0.2038, 0.25], ["Pd", "4c", 0, 0.5612, 0.25], ["Cu", "4c", 0, 0.3956, 0.25], ["Cu", "8f", 0, 0.1764, 0.6168], ["Cu", "8f", 0, 0.3383, 0.512]], "relaxed_in": "r²SCAN", "starting_structure": "a calculated one from the Alexandria database"}, "ground_state": {"method": "r²SCAN", "program": "our DFT code", "energy_above_hull_meV_per_atom": 46, "magnetic_order": "none"}, "notes_on_the_results": {"notes": ["Within 1.5 eV of the Fermi level the density of states, per eV and atom and averaged over about 0.1 eV, is highest (0.91) at +1.35 eV. Within 1.5 eV of the Fermi level it is lowest (0.35) at −0.80 eV."]}, "run_times": {"this_property": ["Our DFT code, r²SCAN single point with density of states (16 atoms, 324 k-points, 2,048-point k-mesh for the density of states): 3.4 min on 16 vCPUs (Intel Xeon)."]}}